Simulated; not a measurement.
{"formula": "Ba6Ga2Sb", "space_group": "Immm", "property": "Mössbauer parameters", "of": {"nucleus": "121Sb"}, "method": {"name": "r²SCAN", "program": "dft", "known_error": "These runs use the DFT code's usual PAW data, as the ground state did."}, "notes": ["The parameters are for atoms at rest. Velocities are for the γ ray of 37.13 keV. The coupling is eQVzz, for the ground level's tabulated quadrupole moment Q of −543 mb (Stone, IAEA, INDC(NDS)-0833, 2021). A site's number counts its element's sites in the structure's order.", "The hyperfine field rests on the calculated magnetic order, leaves out its orbital and dipolar parts, and isn't given as a value. At Sb in Pd₂MnSb it was 15% too large (Phys. Rev. C 13, OSTI 7362589).", "Spin–orbit coupling is left out, which can move the gradients at and beside Sb. In our tests it moved some heavy elements' by next to nothing, and Bi's in Bi₂Se₃ by over half.", "The gradients are those of the magnetic state, whose order, uneven filling of the orbitals or slight distortion can give a site a gradient or an asymmetry that the structure's symmetry forbids."], "caution": "The crystal's structure or ground state is in some doubt; see the notes after the results.", "values": {"sites": {"Sb1": {"isomer_shift_mm_per_s": 0.6, "quadrupole_coupling_mm_per_s": -3.3, "Vzz_1e21_V_per_m2": 7.53, "asymmetry": 0.04, "Vzz_axis": "along b", "contact_hyperfine_field_T": null}, "Sb2": {"isomer_shift_mm_per_s": 0.81, "quadrupole_coupling_mm_per_s": 4.0, "Vzz_1e21_V_per_m2": -9.11, "asymmetry": 0.45, "Vzz_axis": "along b", "contact_hyperfine_field_T": null}}, "mean_isomer_shift_mm_per_s": 0.71}, "structure": {"cell": {"a": 10.809, "b": 11.884, "c": 12.183}, "sites": [["Ba", "8l", 0, 0.3119, 0.2296], ["Ba", "8m", 0.1851, 0, 0.1665], ["Ba", "8n", 0.2812, 0.3185, 0], ["Ga", "4g", 0, 0.1432, 0], ["Ga", "4i", 0, 0, 0.3933], ["Sb", "2b", 0, 0.5, 0.5], ["Sb", "2d", 0.5, 0, 0.5]], "relaxed_in": "r²SCAN", "starting_structure": "a calculated one from the Alexandria database"}, "ground_state": {"method": "r²SCAN", "program": "dft", "energy_above_hull_meV_per_atom": null, "magnetic_order": "antiferromagnetic"}, "notes_on_the_results": {"notes": ["At Sb1 the calculation gives a contact hyperfine field of zero.", "At Sb2 the calculation gives a contact hyperfine field of zero.", "The isomer shift is against InSb, from the density at the nucleus by a straight line that is fitted to the measured shifts of 16 sites. How well it ranks similar crystals hasn't been tested.", "The remaining notes are on the crystal's structure and ground state.", "DFT often gives a metal weak moments that the real one lacks, so this one's may not be real.", "We don't give the energy above the hull, which is in doubt."]}, "run_times": {"this_property": ["r²SCAN single point with electric field gradients (36 atoms, 72 k-points, spin-polarised): 2.4 min on 16 vCPUs (Intel Xeon).", "r²SCAN single point with electric field gradients on a coarser k-mesh as a check (36 atoms, 36 k-points, spin-polarised): 1.8 min on 16 vCPUs (Intel Xeon).", "Together these used 67 vCPU-minutes."]}}